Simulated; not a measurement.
{"formula": "Ba2Cu2Cd2S5", "space_group": "C2/m", "property": "electric field gradients and quadrupole couplings", "method": {"name": "r²SCAN", "program": "dft", "known_error": "In our tests on 74 crystals, 83 quadrupole couplings of various elements lay typically 10% from the measured ones, and within 25% four times in five, though small ones can be far off."}, "notes": ["The gradients are for atoms at rest. Vzz is the tensor's principal value of largest size. A coupling is the size of eQVzz/h, for the isotope's tabulated quadrupole moment Q (Stone, IAEA, INDC(NDS)-0833, 2021). A site's number counts its element's sites in the structure's order.", "The remaining notes are on the crystal's structure and ground state.", "r²SCAN puts Cu's and Ag's filled d levels too high, so such a compound's gap is typically 0.6 to 1.1 eV too narrow, and can close."], "caution": "Some of these results are doubtful; see the notes after them.", "values": {"sites": {"Ba": {"Vzz_1e21_V_per_m2": 3.05, "asymmetry": 0.64, "isotope": "137Ba", "quadrupole_coupling_size_MHz": 17.4, "highest_NQR_line_MHz": 9.28}, "Cu": {"Vzz_1e21_V_per_m2": 10.7, "asymmetry": 0.05, "Vzz_axis": "at 85° to its shortest bond (to S)", "isotope": "63Cu", "quadrupole_coupling_size_MHz": 57.1, "highest_NQR_line_MHz": 28.5}, "Cd": {"Vzz_1e21_V_per_m2": -6.2, "asymmetry": 0.99}, "S1": {"Vzz_1e21_V_per_m2": 8.08, "asymmetry": 0.12, "isotope": "33S", "quadrupole_coupling_size_MHz": 13.6, "highest_NQR_line_MHz": 6.8}, "S2": {"Vzz_1e21_V_per_m2": -5.55, "asymmetry": 0.1, "isotope": "33S", "quadrupole_coupling_size_MHz": 9.31, "highest_NQR_line_MHz": 4.66}, "S3": {"Vzz_1e21_V_per_m2": -2.34, "asymmetry": 0.89, "isotope": "33S", "quadrupole_coupling_size_MHz": 3.93, "highest_NQR_line_MHz": 2.21}}}, "structure": {"cell": {"a": 14.717, "b": 4.102, "c": 9.204, "beta": 113.58}, "sites": [["Ba", "4i", 0.3298, 0, 0.8038], ["Cu", "4i", 0.3759, 0, 0.4533], ["Cd", "4i", 0.0503, 0, 0.7572], ["S", "2a", 0, 0, 0], ["S", "4i", 0.1285, 0, 0.4409], ["S", "4i", 0.3369, 0, 0.1852]], "relaxed_in": "r²SCAN", "starting_structure": "a calculated one from the Open Quantum Materials Database"}, "ground_state": {"method": "r²SCAN", "program": "dft", "energy_above_hull_meV_per_atom": 9, "magnetic_order": "none"}, "notes_on_the_results": {"notes": ["By Löwdin's projections, Cu's d orbitals hold 9.81 electrons, and dxy + dx²−y² − (dxz + dyz)/2 − dz² is −0.03, with z along the axis of Vzz. These counts move charge from anions to cations, so they compare only between sites with like neighbours, and to about 0.03 electron. A positive imbalance makes Vzz more positive, but uneven p orbitals, which aren't counted, often outweigh it.", "Where the asymmetry is near 1, Vzz's sign and axis say little."]}, "run_times": {"this_property": ["r²SCAN single point with electric field gradients (11 atoms, 144 k-points): 20 s on 4 vCPUs (AMD EPYC).", "r²SCAN single point (11 atoms, 144 k-points): 25 s on 4 vCPUs (AMD EPYC).", "Together these used 3.0 vCPU-minutes."]}}